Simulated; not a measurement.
{"material": "ZrO2 with Si on 6.25% of the cation sites, with the dopants in quasi-random arrangement 3, stress-free", "wanted": "its permittivity, stiffness and piezoelectric constants", "series": ["ZrO2 with 2 Si on cation sites, in a cell of 32 formula units, stress-free: the dopants' arrangement changes", "ZrO2 with 2 X on cation sites, in a cell of 32 formula units, with the dopants in quasi-random arrangement 3, stress-free: the element X changes", "ZrO2 with n Si on cation sites, in a cell of 32 formula units, with the dopants in quasi-random arrangement 3, stress-free: the number n changes"], "method": "Plane-wave PAW DFT in our DFT code, at 0 K, in a neutral periodic cell of 32 formula units, Zr30Si2O64, with a smooth cutoff centred at 570 eV (510 in HSE06). Structures were searched with the learned potential PET-MAD, and relaxed on the forces of r²SCAN+rVV10. The cations are in one fixed quasi-random arrangement. The search for the tetragonal phase leans against forms in which Hf and Zr lose their eighth bond, so such a form can lie lower. The cell's edges are relaxed and its angles held, but for the monoclinic one. Values in r²SCAN, PBEsol, LDA and HSE06 are each relaxed again in that functional, on its own lattice. Gaps are between the last filled and the first empty level on four k-points that include Γ, after a search for lower electronic states. Optical permittivities and Born charges are by perturbation theory, on k-points that our DFT code refines. The ions' harmonic response, the stiffness and the Berry phases are by finite differences on the k-point (¼, ¼, ¼), and in HSE06 on those four points.", "definitions": "Permittivities are relative and at fixed strain, stiffnesses are at fixed field, and piezoelectric constants are the proper ones. All are those of one domain, with no part from moving walls, hopping defects or a change of phase. Axes 1, 2 and 3 are x, y and z, which lie along or near each cell's a, b and c. In the polar phase a is the long axis, and c points along the polarisation as counted from the fluorite structure. The tetragonal phase has a cell like the fluorite's, and its fourfold axis is that of its largest shift, which is usually a. d33f is along c, with the plane across it clamped. A mean is a third of the trace. The effective polar frequency is that at which one vibration with all the Born charges' strength would give the ions' part of the permittivity. The shifts are means along axis 3, for a field or a strain along it, and linearity is tested only there. Coordinations are Hoppe's effective ones.", "known_errors": ["Mean errors of r²SCAN+rVV10 against measurements at room temperature, with marks that were set beforehand: monoclinic and polar fluorites' static permittivity, 17% on 4 values (mark 25%); bulk yttria-stabilised zirconia's static permittivity, 21% on 4 values (mark 20%) and 44% on 1 change with doping, which misses; doped tetragonal and cubic films' static permittivity, 41% on 6 values (mark 25%), which misses; yttria-stabilised zirconia's optical permittivity, 9% on 1 value (mark 10%).", "For HfO2 and its alloys alone, the sizes were off by these amounts: static permittivity −31 to +145% (8 values).", "For ZrO2 and its alloys alone, the sizes were off by these amounts: static permittivity −11 to +27% (6 values); optical permittivity +9% (1 value).", "Laboratories differ by up to about half on these permittivities. Stiffnesses, piezoelectric constants, strained films and uncompensated vacancies weren't checked against measurements.", "Against denser k-meshes, in one or two doped cells, the semilocal permittivities, stiffnesses and e33 moved by 0.2% at most, and the shears' e by under 2%, but the one k-point splits tetragonal HfO2's two equal principal values by up to 6%.", "In 16 polar cells VASP, along our DFT code's patterns of shifts, differed on average by 2.9% in the ions' part of ε33, 3.7% in e33 and 0.6% in C33.", "In 3 doped hafnias, the standard deviation between two or three quasi-random arrangements was 0 to 2% in the monoclinic phase's mean static permittivity, 1 to 5% in the polar one's, 18 to 39% in the tetragonal one's and 7 to 43% in e33.", "In 5 doped zirconias, the standard deviation between two or three quasi-random arrangements was 0 to 1% in the monoclinic phase's mean static permittivity, 1 to 10% in the polar one's, 2 to 7% in the tetragonal one's and 3 to 32% in e33."], "doubts": ["Some of these results are doubtful; see the notes after them."], "phases": {"polar orthorhombic (Pca2₁)": {"mean_static_permittivity": {"r²SCAN+rVV10": 25.2, "r²SCAN": 27.0, "PBEsol": 26.4, "LDA": 24.6, "HSE06": 25.4}, "static_permittivity_11_22_33": {"r²SCAN+rVV10": [21.7, 25.8, 28.2], "r²SCAN": [22.9, 28.7, 29.4], "PBEsol": [22.8, 27.4, 29.1], "LDA": [21.3, 25.5, 27.0], "HSE06": [21.4, 25.9, 28.8]}, "mean_optical_permittivity": {"r²SCAN+rVV10": 4.98, "r²SCAN": 4.96, "PBEsol": 5.44, "LDA": 5.42, "HSE06": 4.6}, "e33_C_per_m2": {"r²SCAN+rVV10": -1.15, "r²SCAN": -0.94, "PBEsol": -1.08, "LDA": -1.41, "HSE06": -0.94}, "e31_C_per_m2": {"r²SCAN+rVV10": -1.57, "r²SCAN": -1.91, "PBEsol": -1.48, "LDA": -1.07, "HSE06": -1.96}, "e32_C_per_m2": {"r²SCAN+rVV10": -1.86, "r²SCAN": -1.88, "PBEsol": -1.76, "LDA": -1.7, "HSE06": -1.84}, "e15_C_per_m2": {"r²SCAN+rVV10": -0.13, "r²SCAN": -0.21, "PBEsol": -0.12, "LDA": -0.05, "HSE06": -0.25}, "e24_C_per_m2": {"r²SCAN+rVV10": 0.83, "r²SCAN": 0.97, "PBEsol": 0.85, "LDA": 0.83, "HSE06": 0.75}, "d33_pm_per_V": {"r²SCAN+rVV10": -1.1, "r²SCAN": -0.4, "PBEsol": -1.0, "LDA": -2.4, "HSE06": -0.3}, "d31_pm_per_V": {"r²SCAN+rVV10": -2.6, "r²SCAN": -4.8, "PBEsol": -2.4, "LDA": -0.5, "HSE06": -5.1}, "d32_pm_per_V": {"r²SCAN+rVV10": -3.8, "r²SCAN": -4.1, "PBEsol": -3.8, "LDA": -3.6, "HSE06": -3.4}, "d15_pm_per_V": {"r²SCAN+rVV10": -1.6, "r²SCAN": -3.4, "PBEsol": -1.6, "LDA": -0.5, "HSE06": -4.1}, "d24_pm_per_V": {"r²SCAN+rVV10": 9.8, "r²SCAN": 13.0, "PBEsol": 10.9, "LDA": 9.9, "HSE06": 8.9}, "d33f_pm_per_V": {"r²SCAN+rVV10": -3.23, "r²SCAN": -2.71, "PBEsol": -3.13, "LDA": -3.94, "HSE06": -2.63}, "C11_C22_C33_GPa": {"r²SCAN+rVV10": [352, 358, 350], "r²SCAN": [310, 338, 339], "PBEsol": [343, 348, 341], "LDA": [381, 367, 355], "HSE06": [306, 356, 357]}, "C23_C13_C12_GPa": {"r²SCAN+rVV10": [127, 104, 140], "r²SCAN": [113, 82, 112], "PBEsol": [126, 106, 139], "LDA": [133, 122, 160], "HSE06": [122, 84, 115]}, "C44_C55_C66_GPa": {"r²SCAN+rVV10": [85, 83, 112], "r²SCAN": [82, 75, 88], "PBEsol": [79, 78, 109], "LDA": [84, 86, 120], "HSE06": [85, 67, 105]}, "Hill_bulk_and_shear_moduli_GPa": {"r²SCAN+rVV10": [200, 100], "r²SCAN": [174, 92], "PBEsol": [197, 96], "LDA": [214, 102], "HSE06": [182, 95]}, "gap_eV": {"r²SCAN+rVV10": 4.24, "r²SCAN": 4.24, "PBEsol": 3.73, "LDA": 3.74, "HSE06": 5.39}, "lattice_constants_A": {"r²SCAN+rVV10": [5.258, 5.02, 5.079], "r²SCAN": [5.275, 5.032, 5.095], "PBEsol": [5.245, 5.012, 5.066], "LDA": [5.2, 4.978, 5.025], "HSE06": [5.266, 5.026, 5.085]}, "what_explains_them_in_r²SCAN+rVV10": {"volume_per_cation_site_A3": 33.51, "density_g_per_cm3": 5.91, "by_element": {"Si": {"coordination": 4.6, "bond_A": 1.752, "bader_charge_e": 3.28, "mean_born_charge_e": 4.08, "shift_against_O_pm_per_MV_per_cm": -0.13, "shift_against_O_pm_per_percent_of_strain": -0.73}, "Zr": {"coordination": 6.6, "bond_A": 2.141, "bader_charge_e": 2.69, "mean_born_charge_e": 5.35, "shift_against_O_pm_per_MV_per_cm": 1.02, "shift_against_O_pm_per_percent_of_strain": -0.92}, "O": {"coordination": 3.1, "bond_A": 2.09, "bader_charge_e": -1.36, "mean_born_charge_e": -2.64}}, "largest_shear_stress_that_the_held_shape_leaves_GPa": 1.0, "anions'_mean_polar_shift_A": 0.258, "effective_polar_frequency_per_cm": 305, "ions'_part_of_the_permittivity_33": {"linear": 23.3, "between fields of ±1 MV/cm": 23.3}, "with_the_ions_clamped": {"e33_C_per_m2": 0.56, "C33_GPa": 417}, "ions'_part_of_e33_C_per_m2": {"linear": -1.71, "between strains of ±0.5%": -1.71}}}, "tetragonal (P4₂/nmc)": {"mean_static_permittivity": {"r²SCAN+rVV10": 41.5, "r²SCAN": 48.2, "PBEsol": 45.1, "LDA": 34.2, "HSE06": 49.6}, "static_permittivity's_principal_values": {"r²SCAN+rVV10": [20.0, 44.4, 60.2], "r²SCAN": [20.0, 49.5, 75.0], "PBEsol": [21.5, 46.1, 67.6], "LDA": [25.8, 36.0, 40.7], "HSE06": [20.2, 47.1, 81.5]}, "mean_optical_permittivity": {"r²SCAN+rVV10": 4.98, "r²SCAN": 4.95, "PBEsol": 5.44, "LDA": 5.46, "HSE06": 4.63}, "Hill_bulk_and_shear_moduli_GPa": {"r²SCAN+rVV10": [196, 53]}, "gap_eV": {"r²SCAN+rVV10": 4.56, "r²SCAN": 4.57, "PBEsol": 4.04, "LDA": 4.08, "HSE06": 5.75}, "lattice_constants_A": {"r²SCAN+rVV10": [5.207, 5.062, 5.07], "r²SCAN": [5.231, 5.071, 5.082], "PBEsol": [5.187, 5.051, 5.059], "LDA": [5.084, 5.039, 5.014], "HSE06": [5.21, 5.054, 5.067]}, "share_of_Hf_and_Zr_with_eight_bonds_of_those_that_vacancies_allow": {"r²SCAN+rVV10": 0.8, "r²SCAN": 0.73, "PBEsol": 0.8, "LDA": 1.0, "HSE06": 0.73}, "what_explains_them_in_r²SCAN+rVV10": {"volume_per_cation_site_A3": 33.41, "density_g_per_cm3": 5.928, "by_element": {"Si": {"coordination": 4.0, "bond_A": 1.676, "bader_charge_e": 3.3, "mean_born_charge_e": 3.87, "shift_against_O_pm_per_MV_per_cm": 0.26}, "Zr": {"coordination": 6.5, "bader_charge_e": 2.7, "mean_born_charge_e": 5.4, "shift_against_O_pm_per_MV_per_cm": 2.26}, "O": {"coordination": 3.0, "bond_A": 2.08, "bader_charge_e": -1.37, "mean_born_charge_e": -2.65}}, "largest_shear_stress_that_the_held_shape_leaves_GPa": 1.2, "anions'_mean_tetragonal_shift_along_a_b_c_A": [0.3, 0.09, 0.0], "effective_polar_frequency_per_cm": 227, "ions'_part_of_the_permittivity_33": {"linear": 52.5, "between fields of ±1 MV/cm": 52.3}}}, "monoclinic (P2₁/c)": {"mean_static_permittivity": {"r²SCAN+rVV10": 18.7, "r²SCAN": 19.1, "PBEsol": 19.5, "LDA": 18.4, "HSE06": 18.5}, "static_permittivity's_principal_values": {"r²SCAN+rVV10": [16.1, 19.1, 20.8], "r²SCAN": [16.4, 19.6, 21.2], "PBEsol": [16.8, 20.0, 21.6], "LDA": [15.9, 18.9, 20.5], "HSE06": [16.1, 18.9, 20.4]}, "mean_optical_permittivity": {"r²SCAN+rVV10": 4.73, "r²SCAN": 4.71, "PBEsol": 5.15, "LDA": 5.15, "HSE06": 4.39}, "Hill_bulk_and_shear_moduli_GPa": {"r²SCAN+rVV10": [197, 84]}, "gap_eV": {"r²SCAN+rVV10": 4.34, "r²SCAN": 4.35, "PBEsol": 3.75, "LDA": 3.72, "HSE06": 5.51}, "lattice_constants_A": {"r²SCAN+rVV10": [5.365, 5.143, 5.164], "r²SCAN": [5.38, 5.158, 5.176], "PBEsol": [5.344, 5.131, 5.167], "LDA": [5.294, 5.089, 5.133], "HSE06": [5.363, 5.15, 5.16]}, "what_explains_them_in_r²SCAN+rVV10": {"angles_deg": [90.0, 90.0, 99.1], "volume_per_cation_site_A3": 35.17, "density_g_per_cm3": 5.631, "by_element": {"Si": {"coordination": 4.0, "bond_A": 1.663, "bader_charge_e": 3.29, "mean_born_charge_e": 3.76, "shift_against_O_pm_per_MV_per_cm": 0.22}, "Zr": {"coordination": 6.5, "bond_A": 2.133, "bader_charge_e": 2.68, "mean_born_charge_e": 5.26, "shift_against_O_pm_per_MV_per_cm": 0.57}, "O": {"coordination": 3.0, "bond_A": 2.076, "bader_charge_e": -1.36, "mean_born_charge_e": -2.58}}, "largest_shear_stress_that_the_held_shape_leaves_GPa": 1.0, "effective_polar_frequency_per_cm": 356, "ions'_part_of_the_permittivity_33": {"linear": 14.3, "between fields of ±1 MV/cm": 14.4}}}}, "changes": {"from": "ZrO2 with Si on 6.25% of the cation sites, stress-free", "the polar phase's mean static permittivity": {"r²SCAN+rVV10": -1.6, "PBEsol": -1.5, "LDA": -1.8, "methods_agree_on_the_sign": "yes", "note": "In at least one method the other case's polar cell is far from its pure phase."}, "the polar phase's e33, in C/m²": {"r²SCAN+rVV10": 0.48, "PBEsol": 0.5, "LDA": 0.24, "methods_agree_on_the_sign": "yes", "note": "In at least one method the other case's polar cell is far from its pure phase."}, "the polar phase's d33 with its plane clamped, in pm/V": {"r²SCAN+rVV10": 1.33, "LDA": 0.45, "methods_agree_on_the_sign": "yes", "note": "In at least one method the other case's polar cell is far from its pure phase."}, "the tetragonal phase's mean static permittivity": {"r²SCAN+rVV10": 0.0, "r²SCAN": 0.0, "PBEsol": 0.0, "LDA": 0.1, "HSE06": 0.0, "methods_agree_on_the_sign": "too close to tell", "note": "In at least one method the other case's tetragonal cell is far from its pure phase."}, "the monoclinic phase's mean static permittivity": {"r²SCAN+rVV10": 0.0, "r²SCAN": 0.0, "PBEsol": 0.0, "LDA": -0.1, "HSE06": 0.1, "methods_agree_on_the_sign": "too close to tell"}}, "r²SCAN+rVV10_structure_of_the_polar_phase": {"cell_A": [[10.516, 0.0, 0.0], [0.0, 10.04, 0.0], [0.0, 0.0, 10.157]], "fractional_positions": {"Si": "0.9721 0.0245 0.9626; 0.7230 0.7251 0.4618", "Zr": "0.9807 0.9867 0.5143; 0.0162 0.7706 0.7689; 0.0186 0.7568 0.2525; 0.9834 0.4897 0.0001; 0.9893 0.5042 0.4907; 0.0166 0.2732 0.7423; 0.0126 0.2428 0.2485; 0.7620 0.9897 0.7535; 0.7667 0.9744 0.2649; 0.7377 0.7616 0.0116; 0.7657 0.5023 0.7469; 0.7689 0.4795 0.2445; 0.7392 0.2520 0.9946; 0.7344 0.2601 0.4997; 0.4853 0.9906 0.0059; 0.4869 0.9904 0.5052; 0.5218 0.7672 0.7495; 0.5109 0.7561 0.2537; 0.4870 0.4908 0.0020; 0.4864 0.4938 0.4984; 0.5161 0.2636 0.7491; 0.5179 0.2537 0.2499; 0.2673 0.9973 0.7561; 0.2652 0.9865 0.2555; 0.2360 0.7611 0.0073; 0.2316 0.7610 0.5104; 0.2691 0.4992 0.7523; 0.2623 0.4845 0.2494; 0.2351 0.2521 0.9954; 0.2340 0.2590 0.5014", "O": "0.8777 0.8794 0.9042; 0.8928 0.8712 0.6536; 0.8465 0.8343 0.4104; 0.8677 0.8316 0.1535; 0.9329 0.5982 0.8225; 0.8114 0.6116 0.5458; 0.9360 0.5799 0.3071; 0.8129 0.5803 0.0631; 0.8666 0.3608 0.8679; 0.8864 0.3756 0.6177; 0.8681 0.3445 0.3685; 0.8857 0.3448 0.1195; 0.9375 0.1027 0.8217; 0.8166 0.0967 0.5756; 0.9337 0.0711 0.3230; 0.8345 0.0760 0.0526; 0.6194 0.8944 0.8854; 0.6215 0.9163 0.6391; 0.6214 0.8719 0.3901; 0.6303 0.8969 0.1353; 0.6910 0.6719 0.8167; 0.5850 0.6758 0.5504; 0.6872 0.6522 0.3174; 0.5686 0.6597 0.0734; 0.6197 0.3996 0.8729; 0.6351 0.4035 0.6223; 0.6177 0.3922 0.3717; 0.6361 0.3882 0.1217; 0.6855 0.1657 0.8140; 0.5626 0.1699 0.5640; 0.6859 0.1524 0.3201; 0.5743 0.1576 0.0682; 0.3668 0.8606 0.8789; 0.3820 0.8568 0.6292; 0.3649 0.8514 0.3794; 0.3870 0.8536 0.1280; 0.4399 0.5940 0.8188; 0.3279 0.5967 0.5743; 0.4336 0.5846 0.3171; 0.3161 0.5888 0.0724; 0.3667 0.3603 0.8760; 0.3845 0.3606 0.6256; 0.3670 0.3537 0.3762; 0.3862 0.3523 0.1247; 0.4352 0.0964 0.8249; 0.3173 0.0902 0.5709; 0.4400 0.0821 0.3175; 0.3172 0.0884 0.0729; 0.1041 0.9211 0.8988; 0.1353 0.8984 0.6386; 0.1117 0.8895 0.3881; 0.1455 0.8751 0.1447; 0.1882 0.6737 0.8226; 0.0664 0.6632 0.5815; 0.1801 0.6460 0.3370; 0.0684 0.6541 0.0727; 0.1173 0.4027 0.8716; 0.1386 0.4012 0.6209; 0.1130 0.3857 0.3714; 0.1327 0.3774 0.1223; 0.1866 0.1720 0.8097; 0.0641 0.1630 0.5682; 0.1831 0.1560 0.3180; 0.0624 0.1338 0.0521"}}, "notes_on_the_results": {"doubts": ["In r²SCAN and HSE06 the tetragonal cell has distorted with the cell's own period, and only 73% of the Hf and Zr that could have eight bonds keep them. That can halve its permittivity. The other methods are in a less distorted form."]}, "run_times": ["one phase's search with PET-MAD, and its r²SCAN+rVV10 relaxations in our DFT code, 3 runs (96 atoms): 349 to 425 s each on 4 vCPUs (AMD EPYC).", "one phase's search with PET-MAD, and its r²SCAN+rVV10 relaxations in our DFT code, 3 runs (96 atoms): 631 to 1,881 s each on 8 vCPUs (AMD EPYC, Intel Xeon).", "r²SCAN+rVV10 relaxations and responses to fields and strains, for 3 phases, in our DFT code (96 atoms): 2,768 s on 16 vCPUs (AMD EPYC).", "the phases relaxed again in r²SCAN, in our DFT code, with steps from PET-MAD (96 atoms): 421 s on 8 vCPUs (Intel Xeon).", "r²SCAN relaxations and responses to fields and strains, for 3 phases, in our DFT code (96 atoms): 1,272 s on 16 vCPUs (AMD EPYC).", "the phases relaxed again in PBEsol, in our DFT code, with steps from PET-MAD (96 atoms): 119 s on 8 vCPUs (Intel Xeon).", "PBEsol relaxations and responses to fields and strains, for 3 phases, in our DFT code (96 atoms): 1,298 s on 16 vCPUs (Intel Xeon 6975P-C).", "the phases relaxed again in LDA, in our DFT code, with steps from PET-MAD (96 atoms): 290 s on 8 vCPUs (Intel Xeon).", "LDA relaxations and responses to fields and strains, for 3 phases, in our DFT code (96 atoms): 1,102 s on 16 vCPUs (Intel Xeon 6975P-C).", "HSE06 relaxations and responses to fields and strains, for 3 phases, in our DFT code (96 atoms): 14,038 s on 16 vCPUs (AMD EPYC)."]}